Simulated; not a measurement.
{"formula": "Fe3GaN", "space_group": "Cmcm", "property": "magnetocrystalline anisotropy and orbital moments", "method": {"name": "r²SCAN with spin–orbit coupling, in the projected form, by second variation, summed by tetrahedra, without the spins' canting", "program": "dft", "known_error": "On 20 ferromagnetic metals in our tests, given their measured structures and orders, it had the measured easy direction for 16 and the anisotropy constant within a factor of two for 10, but another order can reverse its sign. r²SCAN has no unique form for spins that can tilt. On 60 random magnets with small cells, in the DFT code but with smearing, older PAW data and coarser k-meshes, the spin–orbit part in its multicollinear form, which we trust less, differed from the projected form's by a median of 21%, and had the other sign for 6."}, "notes": ["In the calculated order, spins are parallel out to 2.74 Å, and opposed in all of the Fe1–Fe2 pairs at 2.81 Å and in none of the Fe2–Fe2 pairs at 2.81 Å. An element's sites are numbered as they come in the structure. The real crystal's pattern can be another.", "The anisotropy field is 2K/M, the magnetic hardness is √(K/μ₀M²), and the bound on the energy product is for a coercivity as large as that field.", "The anisotropy is for 0 K, and includes the dipolar energy. We haven't tested the orbital moments against measurements.", "The remaining notes are on the crystal's structure and ground state.", "r²SCAN can give a metal moments that are too large, or that the real one lacks, and can choose the wrong order.", "r²SCAN puts the magnetic metals Cr, Fe and Co too low in energy beside many of their compounds, so this crystal's energy above the hull may be too high."], "caution": "The crystal's structure or ground state is in some doubt; see the notes after the results.", "values": {"anisotropy_constant_MJ_per_m3": 0.9, "anisotropy_energy_meV_per_magnetic_atom": 0.1, "easy_axis": "a", "hard_axis": "c", "direction_is_clear_of_the_k_point_error": true, "anisotropy_field_T": 4.4, "magnetic_hardness_parameter": 2.06, "bound_on_the_energy_product_kJ_per_m3": 53, "spin_magnetisation_T": 0.52, "orbital_moments_μB": {"spins along a": {"Fe1": 0.036, "Fe2": 0.056, "Ga": -0.001}, "spins along b": {"Fe1": 0.045, "Fe2": 0.051, "Ga": -0.003}}}, "structure": {"cell": {"a": 2.738, "b": 10.013, "c": 8.126}, "sites": [["Fe", "4c", 0, 0.0135, 0.25], ["Fe", "8f", 0, 0.3601, 0.0148], ["Ga", "4c", 0, 0.752, 0.25], ["N", "4a", 0, 0, 0]], "relaxed_in": "r²SCAN", "starting_structure": "a calculated one from the Alexandria database"}, "ground_state": {"method": "r²SCAN", "program": "dft", "energy_above_hull_meV_per_atom": 218, "magnetic_order": "ferrimagnetic"}, "notes_on_the_results": {"notes": ["Spin–orbit coupling is added to the collinear state by second variation. In r²SCAN the spin moments within atomic spheres are Fe1 −2.60, Fe2 2.44, Ga −0.04, N 0.06 μB.", "The easiest direction is a. Spins along b cost 0.104 meV per magnetic atom more, and along c, the hardest, 0.127. The barrier between the first two is K = 0.90 MJ/m³, to within about 0.02 from the k-points and how they are summed.", "In meV per magnetic atom, the energy along b less that along a is made of +0.081 from spin–orbit coupling in second variation with smearing, −0.001 from removing the smearing and +0.023 from the dipolar fields between the atoms (without a sample's shape). Half the change in each element's spin–orbit energy is Fe +0.054, Ga +0.026, N +0.000. That splits what two elements cause together equally between them, and would add up to the first part if second order were exact.", "Orbital moments are means over a site's atoms, projected on orthogonalised (Löwdin) atomic orbitals, in second variation, and positive where parallel to the atom's spin.", "The dipolar part is summed over the spin density of the run without spin–orbit coupling. It leaves out each atom's field on itself, taking an atom to be all the points that lie nearest to it. With touching spheres as the atoms, it would be +0.024 meV per magnetic atom, in place of +0.023.", "In its projected form, r²SCAN sees the spin density only along the direction that is being tested, so a tilt of the spins away from that direction has no exchange field. Symmetry lets the spins cant when they lie along some of these directions. The projected form leaves out the energy of that canting, which can exceed the whole anisotropy, and reverse its sign.", "The finest k-mesh has 4,320 points. The directions' energies are summed on it by tetrahedra, which have no smearing but converge more slowly with the k-mesh. The density, the spin and orbital moments and the elements' shares have a Gaussian smearing of 0.1 eV. The PAW data and the cutoff, of 561 eV, are the defaults of the DFT code.", "The remaining notes are on the crystal's structure and ground state.", "Another structure of this formula, one from the Materials Project in space group R-3m, lies 43 meV per atom below the crystal."]}, "run_times": {"this_property": ["r²SCAN single point (10 atoms, 540 k-points, spin-polarised): 80 s on 4 vCPUs (Intel Xeon).", "NumPy and SciPy, dipolar sum over the spin density: 11 s on 4 vCPUs (Intel Xeon).", "r²SCAN single point with force-theorem magnetic anisotropy, continued from the converged state (10 atoms, 540 k-points, 4,320-point k-mesh for the non-self-consistent bands, spin-polarised): 20 min on 4 vCPUs (Intel Xeon).", "Together these used 88 vCPU-minutes."]}}